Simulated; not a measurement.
{"material": "amorphous C₉₁H₉ at 3.035 g/cm³", "family": "covalent amorphous films", "design": {"base": "C", "second": "H", "second_percent": 9, "third": null, "third_percent": 0, "fourth": null, "fourth_percent": 0, "packing": 92}, "nominal_atomic_percent": {"C": 91.0, "H": 9.0}, "method": "One cell of this glass, which learned potentials quenched from the melt and DFT then relaxed. One cell's values scatter about the glass's. Springs hindered gas molecules from forming while it was hot, and where there is Si they also hinder any O from bonding to C or H. The density is an input. So fast a quench leaves far more dangling bonds than a real film has, and the composition may really crystallise or unmix. VASP then calculated the cells in r²SCAN+rVV10 at one k-point, without spin. A cell counts as relaxed if no force is over 0.15 eV/Å. A learned potential proposes how the ions follow a strain or a field, and directions in which it slides are pinned. That can leave one cell's modulus a fifth too high. The moduli are Voigt's averages, an upper bound. Neighbours are counted within 0.4 Å of the sum of their covalent radii but not across four-membered rings, and their means are over the atoms other than hydrogen. The mean bond length averages each kind of bond's median, and leaves out bonds to hydrogen. The formation energy is from the elements' crystals and molecules, whose runs had their own cutoff and k-meshes, with no correction. The electrons' responses are plain r²SCAN's. The spectrum is of independent electrons on a finer mesh, with the empty bands raised by HSE06's shift. The index is at 633 nm, from ε∞ in a finite field, with that spectrum's dispersion. A defect's absorption can pull a cell's index below √ε∞.", "check_against_measurements": {"summary": "Against measurements on deposited films, at their measured densities, this method's mean error, and its root-mean-square error in a change, were: Young's modulus 15% high and 31% (9 cases, and 4 with no value); index 31% high and 76% (10 cases, and 7 with no value); dielectric constant κ 4% low and 23% (13 cases, and 1 with no value). Over amorphous materials of all sorts, they were 1% high and 2% for 50 bond lengths, and 1% high and 13% for 53 coordination numbers. The index did no better than predicting no change. No formation energy or thermal conductivity was compared.", "properties": {"Young's modulus": {"bar": "missed, with an error in a change of 31%, against a bar of 22% and 143% for predicting no change", "least_change_taken_as_resolved": "37%"}, "dielectric constant κ": {"bar": "missed, with an error in a change of 23%, against a bar of 15% and 40% for predicting no change", "least_change_taken_as_resolved": "27%"}, "mean bond length": {"bar": "missed, with an error in a change of 2.7% among films, against a bar of 2% and 22% for predicting no change", "least_change_taken_as_resolved": "4%"}, "mean coordination number": {"bar": "missed, with an error in a change of 13% (15% among films), against a bar of 10% and 69% for predicting no change", "least_change_taken_as_resolved": "17%"}}, "failed": {"refractive index": "an error in a change of 76%, against a bar of 3.5% and 18% for predicting no change"}}, "atoms_in_the_cell": {"C": 98, "H": 10}, "density_g_per_cm3": 3.035, "youngs_modulus_gpa": 703.916, "mean_coordination": 3.714, "mean_bond_length_angstrom": 1.527, "formation_energy_ev_per_atom": 0.513, "pressure_gpa": 9.672, "bulk_modulus_gpa": 350.44, "shear_modulus_gpa": 302.052, "hse06_gap_between_levels_at_gamma_ev": 1.428, "failures": ["It gave no response to a field. Its ε∞ was very uneven or far too large, as a level in the gap can make it, and is left out."], "structure_from_the_learned_potential": {"cubic_cell_side_angstrom": 8.66, "positions_angstrom": {"C": [[3.43, 5.153, 3.38], [8.35, 5.066, 3.58], [6.173, 0.043, 1.9], [6.63, 5.352, 5.867], [4.069, 4.844, 4.813], [3.678, 4.481, 7.407], [5.247, 4.262, 2.197], [1.196, 2.857, 6.514], [1.852, 5.593, 6.041], [6.7, 8.202, 4.968], [5.785, 3.732, 3.599], [5.171, 1.62, 3.555], [0.417, 4.935, 5.783], [5.617, 8.259, 5.704], [6.908, 1.235, 1.139], [3.426, 7.611, 3.519], [6.164, 5.048, 3.037], [1.929, 6.809, 5.182], [4.023, 1.353, 5.775], [5.681, 7.545, 0.925], [4.632, 7.132, 5.866], [5.866, 6.302, 3.794], [8.409, 1.407, 7.705], [6.42, 2.41, 3.487], [5.906, 3.942, 0.874], [0.173, 4.14, 4.429], [5.278, 5.934, 5.174], [8.598, 1.899, 3.05], [5.858, 5.133, 8.486], [2.875, 7.52, 0.607], [3.085, 0.108, 1.199], [3.126, 6.465, 1.409], [4.929, 0.598, 2.715], [4.457, 5.53, 8.16], [8.538, 8.157, 0.535], [0.052, 0.714, 6.269], [2.132, 0.949, 3.264], [2.545, 1.339, 7.759], [7.414, 3.69, 1.451], [7.712, 3.712, 7.529], [5.536, 3.409, 6.387], [0.004, 5.442, 0.394], [6.128, 1.727, 8.566], [2.527, 3.226, 5.965], [4.435, 3.186, 7.4], [7.175, 2.067, 4.858], [0.935, 6.954, 2.513], [1.286, 3.388, 0.234], [0.831, 1.804, 5.482], [7.358, 2.331, 2.231], [3.421, 0.188, 2.681], [3.408, 5.231, 0.789], [0.922, 8.245, 6.803], [2.884, 7.309, 7.79], [8.613, 2.621, 4.456], [7.499, 4.954, 2.362], [7.71, 6.057, 1.311], [3.064, 4.638, 5.989], [2.348, 8.617, 7.011], [3.273, 7.589, 5.024], [1.747, 3.091, 1.722], [3.9, 2.338, 0.92], [8.251, 6.437, 4.317], [6.386, 2.168, 6.202], [0.156, 3.845, 6.618], [7.033, 7.221, 3.92], [8.337, 0.497, 3.583], [4.401, 2.17, 4.578], [8.474, 3.994, 0.296], [1.248, 1.799, 2.341], [3.216, 3.129, 1.741], [3.404, 2.253, 6.784], [7.649, 0.622, 4.961], [6.456, 4.529, 7.122], [3.804, 4.388, 2.121], [1.035, 8.653, 3.916], [8.294, 7.356, 1.807], [7.405, 8.138, 2.763], [0.711, 6.237, 8.219], [3.212, 1.19, 0.41], [3.302, 6.43, 2.851], [1.931, 5.899, 7.564], [5.166, 8.019, 8.285], [5.468, 0.581, 7.825], [1.227, 2.201, 7.864], [5.107, 2.8, 0.162], [1.833, 0.916, 4.761], [2.466, 4.638, 8.353], [0.452, 7.584, 8.062], [8.009, 6.014, 5.722], [4.882, 3.569, 4.818], [7.204, 2.271, 7.513], [0.95, 7.15, 4.06], [6.58, 6.393, 0.381], [8.053, 0.712, 0.324], [4.35, 6.98, 7.491], [2.935, 0.278, 5.607], [5.377, 0.892, 6.374]], "H": [[1.403, 3.93, 2.325], [1.052, 1.129, 1.511], [6.816, 4.54, 5.176], [5.142, 6.896, 3.278], [2.548, 2.95, 4.911], [4.912, 7.043, 1.489], [1.187, 5.947, 2.225], [1.62, 7.623, 2.088], [7.044, 6.838, 8.166], [8.157, 6.822, 6.407]]}}, "structure_relaxed_by_dft": {"cubic_cell_side_angstrom": 8.66, "positions_angstrom": {"C": [[3.476, 5.164, 3.354], [8.367, 5.085, 3.586], [6.192, 0.034, 1.887], [6.583, 5.362, 5.823], [4.058, 4.845, 4.809], [3.683, 4.48, 7.399], [5.28, 4.265, 2.172], [1.168, 2.856, 6.534], [1.822, 5.597, 6.07], [6.681, 8.202, 4.959], [5.781, 3.723, 3.578], [5.163, 1.591, 3.577], [0.398, 4.949, 5.798], [5.596, 8.257, 5.69], [6.924, 1.247, 1.139], [3.428, 7.635, 3.533], [6.176, 5.043, 3.037], [1.851, 6.891, 5.292], [4.004, 1.352, 5.776], [5.705, 7.541, 0.907], [4.61, 7.137, 5.848], [5.856, 6.301, 3.771], [8.415, 1.393, 7.688], [6.415, 2.402, 3.482], [5.945, 3.931, 0.841], [0.167, 4.165, 4.45], [5.252, 5.941, 5.147], [8.593, 1.917, 3.059], [5.886, 5.112, 8.465], [2.852, 7.518, 0.608], [3.03, 0.107, 1.203], [3.106, 6.468, 1.406], [4.916, 0.548, 2.744], [4.477, 5.527, 8.164], [8.514, 8.135, 0.508], [0.04, 0.699, 6.245], [2.118, 0.951, 3.283], [2.533, 1.341, 7.76], [7.47, 3.694, 1.469], [7.602, 3.657, 7.273], [5.499, 3.394, 6.337], [0.091, 5.437, 0.52], [6.148, 1.722, 8.544], [2.498, 3.236, 5.969], [4.43, 3.181, 7.382], [7.166, 2.062, 4.854], [0.938, 6.959, 2.553], [1.347, 3.395, 0.27], [0.813, 1.814, 5.496], [7.364, 2.333, 2.234], [3.374, 0.191, 2.681], [3.447, 5.25, 0.778], [0.955, 8.181, 6.732], [2.903, 7.3, 7.792], [8.595, 2.638, 4.466], [7.497, 4.965, 2.38], [7.708, 6.059, 1.334], [3.045, 4.646, 5.981], [2.358, 8.62, 7.024], [3.261, 7.607, 5.047], [1.818, 3.072, 1.764], [3.939, 2.318, 0.913], [8.236, 6.459, 4.326], [6.354, 2.135, 6.174], [0.104, 3.85, 6.651], [7.02, 7.227, 3.911], [8.326, 0.507, 3.589], [4.38, 2.157, 4.569], [0.047, 4.082, 0.574], [1.251, 1.807, 2.359], [3.278, 3.107, 1.745], [3.386, 2.255, 6.785], [7.64, 0.623, 4.973], [6.414, 4.511, 7.043], [3.842, 4.397, 2.064], [1.021, 0.016, 3.923], [8.296, 7.361, 1.815], [7.404, 8.151, 2.758], [0.752, 6.243, 8.254], [3.193, 1.19, 0.416], [3.299, 6.43, 2.851], [1.946, 5.887, 7.58], [5.188, 8.014, 8.264], [5.495, 0.571, 7.808], [1.206, 2.199, 7.876], [5.128, 2.785, 0.136], [1.819, 0.935, 4.776], [2.493, 4.636, 8.359], [0.433, 7.531, 8.028], [7.965, 6.025, 5.725], [4.87, 3.576, 4.813], [7.193, 2.249, 7.477], [0.919, 7.182, 4.087], [6.603, 6.371, 0.37], [8.057, 0.694, 0.314], [4.367, 6.966, 7.489], [2.929, 0.292, 5.618], [5.362, 0.884, 6.359]], "H": [[1.497, 3.921, 2.372], [1.053, 1.145, 1.522], [6.782, 4.568, 5.116], [5.157, 6.871, 3.207], [2.498, 2.969, 4.912], [4.928, 7.062, 1.469], [1.178, 5.94, 2.278], [1.637, 7.625, 2.145], [7.09, 6.798, 8.159], [8.068, 6.825, 6.429]]}}, "run_times": ["melt and quenches on learned NEPs in LAMMPS, and an anneal on PET-MAD-S 1.6, 6 runs (108 to 110 atoms): 6,475 to 7,751 s each on 4 vCPUs (AMD EPYC).", "r²SCAN+rVV10 relaxation in VASP, 5 runs (108 to 110 atoms): 285 to 492 s each on 16 vCPUs (AMD EPYC).", "r²SCAN response to a field in VASP, 2 runs (108 to 109 atoms): 639 to 657 s each on 16 vCPUs (AMD EPYC, Intel Xeon).", "r²SCAN+rVV10 force constants in VASP, with no result: 341 s on 16 vCPUs (AMD EPYC).", "r²SCAN+rVV10 elastic constants in VASP, 5 runs (108 to 110 atoms): 563 to 828 s each on 16 vCPUs (AMD EPYC, Intel Xeon).", "HSE06 levels in VASP, 4 runs (108 to 110 atoms): 57 to 258 s each on 16 vCPUs (AMD EPYC, Intel Xeon).", "r²SCAN optical spectrum in VASP, 4 runs (108 to 110 atoms): 280 to 516 s each on 16 vCPUs (AMD EPYC).", "r²SCAN+rVV10 force constants in VASP (109 atoms): 329 s on 16 vCPUs (Intel Xeon).", "r²SCAN response to a field in VASP, with no result, 2 runs: 34 to 49 s each on 16 vCPUs (Intel Xeon)."]}